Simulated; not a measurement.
{"formula": "YInPo2", "space_group": "R-3m", "property": "relaxed structure and formation energy", "method": {"name": "r²SCAN+rVV10", "program": "our DFT code", "known_error": "On compounds with a large volume per atom in our tests, it missed measured formation enthalpies by 0.06 eV per atom and volumes by 1.7% on average."}, "notes": ["A learned potential took the relaxation's first steps, and DFT finished it. No distortion of lower symmetry was looked for, except any that an order of spins or orbitals brings, so the crystal may be unstable against one.", "The hull is built from a list of measured and predicted phases of these elements, in the same method. Most of those were relaxed by a learned potential and then loosely by DFT, which in a few left the potential's cell as it was.", "In our tests the cohesive energies of 22 transition metals missed by 0.4 eV per atom on average, and a compound carries its elements' errors in proportion.", "Without spin–orbit coupling, which lowers free atoms of Tl, Pb, Bi and Po, the cohesive energy is too high.", "The density takes Po's mass number as 209.", "Our list of phases has no other structure of this formula, so none was compared.", "Nearly all the compounds of Po from which the hull is built are copies of like elements' compounds, so a missing competing phase is likelier than usual.", "Polonium has no stable isotope, so this crystal is radioactive."], "caution": "Some of these results are doubtful; see the notes after them.", "values": {"formation_energy_eV_per_atom": -0.895, "energy_above_hull_meV_per_atom": 25, "cohesive_energy_eV_per_atom": 3.86, "band_gap_eV": 0.0, "states_at_fermi_level_per_eV_per_atom": 0.016, "unenhanced_sommerfeld_coefficient_mJ_per_K2_per_mol_of_atoms": 0.04, "density_g_per_cm3": 7.3, "volume_Å3_per_atom": 35.36, "magnetic_order": "none", "formation_energy_with_spin_orbit_eV_per_atom": -0.791, "band_gap_with_spin_orbit_eV": 0.0, "states_at_fermi_level_with_spin_orbit_per_eV_per_atom": null, "dimensions_of_bonding": 3, "is_polar": false, "nearest_neighbours_Å": {"Y–Po": 3.17, "In–Po": 3.41}, "neighbours": {"Y": "6 Po at 3.17 Å [octahedron]", "In": "6 Po at 3.41 Å [octahedron, angles 82 to 98°]", "Po": "3 Y at 3.17 Å and 3 In at 3.41 Å"}, "lowest_mixture_of_other_formulas": [{"formula": "Y2Po3", "space_group": "Fddd", "share_of_atoms": 0.625, "formation_energy_eV_per_atom": -1.355, "structure_is_by_analogy": true}, {"formula": "InPo", "space_group": "R3m", "share_of_atoms": 0.25, "formation_energy_eV_per_atom": -0.292, "structure_is_by_analogy": true}, {"formula": "In", "share_of_atoms": 0.125}], "energy_above_that_mixture_meV_per_atom": 25}, "structure": {"cell": {"a": 4.477, "c": 24.45}, "sites": [["Y", "3a", 0, 0, 0], ["In", "3b", 0, 0, 0.5], ["Po", "6c", 0, 0, 0.2579]], "relaxed_in": "r²SCAN+rVV10", "before_relaxation": {"source": "a guess, made by putting other elements into another crystal's structure, with its cell estimated from like compounds, by learned potentials and a fit to DFT's volumes", "space_group": "R-3m", "cell": {"a": 4.531, "c": 24.985}, "sites": [["Y", "3a", 0, 0, 0], ["In", "3b", 0, 0, 0.5], ["Po", "6c", 0, 0, 0.2603]]}}, "notes_on_the_results": {"notes": ["The values with spin–orbit coupling rest on a further run, with no atom moved. All the others leave it out. In our tests on six compounds, our DFT code and VASP differed by 0.01 eV per atom on average in the coupling's effect on the formation energy. The states vary steeply with energy near the Fermi level, so their average can be far from the density at that level itself.", "The states at the Fermi level are averaged over about 0.1 eV. The mesh of k-points doesn't resolve so few, so they and the Sommerfeld coefficient are only rough.", "The formation energy is relative to hcp Y (ferromagnetic in r²SCAN+rVV10, unlike the real metal; the moments lower that metal by about 40 meV per Y atom), fcc In and simple cubic Po.", "The relaxed crystal is itself among the listed phases, one built by analogy with a form of TlYTe₂.", "No moments survive from a start with parallel spins.", "Any gap is under 0.05 eV, as the valence and conduction bands touch or nearly do.", "With spin–orbit coupling it has no gap, as the valence and conduction bands overlap by at least 0.39 eV. Without it there is none, as they overlap by at least 0.02 eV. The two overlaps come from different k-points, so a change in them needn't all be the coupling's.", "Its bands, in r²SCAN+rVV10, touch or overlap only slightly, and that functional can close a real gap.", "No value is given for the states at the Fermi level with spin–orbit coupling, since the states vary too steeply with energy there for an average to describe them."]}, "run_times": {"relaxation_and_ground_state": ["The learned potential PET-MAD, first guess at the structure, which DFT may not use (4 atoms): 11 s on 4 vCPUs (AMD EPYC).", "Our DFT code, r²SCAN+rVV10 single point, 3 runs (4 atoms): from 13 s (256 k-points, light settings) to 29 s (64 k-points, spin-polarised) on 4 vCPUs (Intel Xeon), summing to 64 s.", "Our DFT code, r²SCAN+rVV10 relaxation, 2 runs (4 atoms): 2.1 min (338 k-points, 6 steps) and 2.8 min (196 k-points, 14 steps) on 4 vCPUs (Intel Xeon).", "Our DFT code, r²SCAN+rVV10 relaxation (4 atoms, 1,728 k-points, 6 steps): 65 s on 16 vCPUs (Intel Xeon).", "Our DFT code, r²SCAN+rVV10 single point with band energies, 2 runs (4 atoms, 196 k-points): 22 s (bands at 19 k-points) and 25 s (bands at 99 k-points) on 4 vCPUs (Intel Xeon).", "Our DFT code, r²SCAN+rVV10 single point with band energies (4 atoms, 196 k-points, bands at 611 k-points): 17 s on 16 vCPUs (Intel Xeon).", "Our DFT code, r²SCAN+rVV10 single point with density of states (4 atoms, 1,323 k-points): 16 s on 16 vCPUs (Intel Xeon).", "Our DFT code, r²SCAN+rVV10+SOC single point with density of states (4 atoms, 1,323 k-points): 2.1 min on 16 vCPUs (Intel Xeon).", "Our DFT code, r²SCAN+rVV10+SOC single point with band energies (4 atoms, 1,323 k-points, bands at 8 k-points): 46 s on 16 vCPUs (Intel Xeon).", "Together these used 1.7 vCPU-hours."]}}